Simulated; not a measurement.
{"formula": "Sr2NiZn", "space_group": "R3m", "property": "electric field gradients and quadrupole couplings", "method": {"name": "r²SCAN+rVV10", "program": "our DFT code", "known_error": "In our tests on 74 crystals, 83 quadrupole couplings of various elements lay typically 10% from the measured ones, and within 25% four times in five, though small ones can be far off."}, "notes": ["The gradients are for atoms at rest. Vzz is the tensor's principal value of largest size. A coupling is the size of eQVzz/h, for the isotope's tabulated quadrupole moment Q (Stone, IAEA, INDC(NDS)-0833, 2021). A site's number counts its element's sites in the structure's order.", "The gradient at Ni is less sure than the known error says. In our repeats of gradients over 0.3 × 10²¹ V/m² that passed our other checks, our DFT code's and VASP's sizes differed by over a quarter at 17 of 48 sites of Ni and 12 of 44 of Ir, against 4% of all others."], "caution": "Some of these results are doubtful; see the notes after them.", "values": {"sites": {"Sr1": {"Vzz_1e21_V_per_m2": -1.71, "asymmetry": 0.0, "isotope": "87Sr", "quadrupole_coupling_size_MHz": 12.6, "highest_NQR_line_MHz": 2.1}, "Sr2": {"Vzz_1e21_V_per_m2": -1.68, "asymmetry": 0.0, "isotope": "87Sr", "quadrupole_coupling_size_MHz": 12.4, "highest_NQR_line_MHz": 2.07}, "Ni": {"Vzz_1e21_V_per_m2": 2.59, "asymmetry": 0.0, "isotope": "61Ni", "quadrupole_coupling_size_MHz": 10.1, "highest_NQR_line_MHz": 5.06}, "Zn": {"Vzz_1e21_V_per_m2": 6.3, "asymmetry": 0.0, "Vzz_axis": "along c", "isotope": "67Zn", "quadrupole_coupling_size_MHz": 18.6, "highest_NQR_line_MHz": 5.58}}}, "structure": {"cell": {"a": 4.238, "c": 23.704}, "sites": [["Sr", "3a", 0, 0, 0], ["Sr", "3a", 0, 0, 0.1721], ["Ni", "3a", 0, 0, 0.4191], ["Zn", "3a", 0, 0, 0.7528]], "relaxed_in": "r²SCAN+rVV10", "starting_structure": "a calculated one from the Alexandria database"}, "ground_state": {"method": "r²SCAN+rVV10", "program": "our DFT code", "energy_above_hull_meV_per_atom": 7, "magnetic_order": "none"}, "notes_on_the_results": {"notes": ["At Sr1, Sr2 and Ni, a coarser mesh of k-points may change the gradient by up to a quarter, or by 0.04 × 10²¹ V/m² where it is small."]}, "run_times": {"this_property": ["Our DFT code, r²SCAN+rVV10 single point with electric field gradients, 2 runs (4 atoms): 21 s (4,000 k-points) and 29 s (8,788 k-points) on 16 vCPUs (AMD EPYC)."]}}